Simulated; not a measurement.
{"formula": "BaB2Te2S6", "space_group": "P-1", "property": "refractive index and optical absorption", "method": {"name": "r²SCAN+rVV10 by independent particles, moved to HSE06's gap, without excitons, local fields, phonons or spin–orbit coupling", "program": "dft", "known_error": "In our tests on 54 crystals with direct gaps over 1.2 eV, it missed the refractive index measured below the gap by 3% on average, while Abbe numbers were about a quarter too high, and absorption near the edge was often only half the measured."}, "notes": ["Local fields, which are strong in a molecule or a molecular ion, would lower the index most along its bonds, and can halve the birefringence. If p, d or f levels of Te form a band edge, spin–orbit coupling mixes them, which can brighten a weak or forbidden transition, though not one that parity forbids, and can shrink the spread between polarisations.", "The onsets share the error of HSE06's gap. In our tests on 150 semiconductors to which it gave 1 to 4 eV, HSE06 missed the measured gap by 0.3 eV on average, and was up to about 1 eV too narrow in ionic ones.", "Coordinates of k are in the reciprocal axes of the conventional cell.", "The remaining notes are on the crystal's structure and ground state.", "Without spin–orbit coupling, a narrow gap in r²SCAN+rVV10 of a compound of Sb, Te, Hg or Tl can be too wide as well as too narrow."], "caution": "The crystal's structure or ground state is in some doubt; see the notes after the results.", "values": {"refractive_index_at_long_wavelengths": 2.66, "electronic_permittivity": 7.33, "refractive_index_at_589_nm": 2.81, "refractive_index_at_589_nm_by_polarisation": {"at 10° from a": 1.72, "nearly perpendicular to the ac plane": 2.77, "at 5° from c": 3.85}, "birefringence_at_long_wavelengths": 1.191, "birefringence_at_589_nm": 2.126, "abbe_number": null, "onset_of_direct_absorption_at_1_per_μm_eV": 1.32, "onset_above_band_gap_eV": 0.08, "onset_of_direct_absorption_at_10_per_μm_eV": 1.5, "direct_absorption_at_589_nm_per_μm": 12, "efficiency_of_an_ideal_solar_cell_0.5_μm_thick_by_direct_absorption_percent": 30.6}, "structure": {"cell": {"a": 4.653, "b": 5.493, "c": 12.737, "alpha": 91.26, "beta": 100.47, "gamma": 66.55}, "sites": [["Ba", "1a", 0, 0, 0], ["B", "2i", 0.5313, 0.1859, 0.2121], ["Te", "2i", 0.1554, 0.1237, 0.5795], ["S", "2i", 0.2462, 0.1724, 0.7802], ["S", "2i", 0.3642, 0.3649, 0.0873], ["S", "2i", 0.5118, 0.325, 0.3448]], "relaxed_in": "r²SCAN+rVV10", "starting_structure": "a calculated one from the Alexandria database"}, "ground_state": {"method": "r²SCAN+rVV10", "program": "dft", "energy_above_hull_meV_per_atom": 119, "magnetic_order": "none"}, "notes_on_the_results": {"notes": ["Every transition is moved up by 0.41 eV, which makes the least direct gap 1.32 eV, as in HSE06. The band gap in HSE06 is 1.23 eV, and without phonons nothing is absorbed between the two.", "The transition across r²SCAN+rVV10's least direct gap, at a point near k = (0.03, 0.34, 0.45), is weak: its Kane energy 2|p|²/m is 0.56 eV, as a mean over polarisations. The first transition at that point whose mean Kane energy is 1 eV or more lies 1.80 eV higher.", "Some polarisation reaches 1 per μm at 1.32 eV, and at 1.99 eV all of them do, a spread of 0.67 eV. The first polarisation lies at 50° from a and the last at 50° from b, 82° apart.", "Up to 8 eV, the mean ε₂, smoothed by 0.1 eV, has peaks of 4.8 at 1.5 eV, 4.5 at 2.3 eV and 7.0 at 3.8 eV.", "Light of 589 nm lies above the direct gap, so the index there is the real part of a complex one, which we haven't tested and which can change fast with the wavelength. The mean index doesn't rise from 656 nm to 486, where it is 2.65 and 2.40, so it has no Abbe number.", "The mean indices, the absorption, its onsets and the efficiency are from n and k averaged over the three principal polarisations, whose permittivities are the eigenvalues of the complex tensor. The electronic permittivity is the mean of those eigenvalues in the static limit, and so needn't be the mean index squared. At 589 nm the three polarisations have indices of 1.83, 2.78 and 3.81, and coefficients 4πk/λ of 4.6, 3.3 and 29 per μm. The principal polarisations aren't all linear here, so their indices differ from those of linear ones, which give the birefringence. The onsets that are given for single polarisations are for linear ones, which needn't be these. Where the polarisations differ much, a real film or powder can be far from their mean, depending on its grains' size and orientation.", "Sunlight (AM1.5G) offers 38.3 mA/cm² above the band gap of 1.23 eV, of which a film 500 nm thick on a mirror, with no reflection at its front, absorbs 35.4 by direct transitions. With only the radiative loss of a perfect absorber with that gap, a film's efficiency would be 30.6%.", "The remaining notes are on the crystal's structure and ground state.", "The crystal's relaxation moved far from the starting structure."]}, "run_times": {"this_property": ["HSE06 single point with band energies (11 atoms, 50 k-points, bands at 7 k-points): 18 s on 16 vCPUs (AMD EPYC).", "r²SCAN+rVV10 single point with independent-particle optics (11 atoms, 140 k-points, 70-point k-mesh for the optics, 100 bands, k·p interpolation between the k-points): 27 s on 16 vCPUs (AMD EPYC).", "r²SCAN+rVV10 single point with independent-particle optics (11 atoms, 140 k-points, 1 k-point for the optics, 23 empty bands): 16 s on 16 vCPUs (AMD EPYC).", "Together these used 16 vCPU-minutes."]}}